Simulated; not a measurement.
{"material": "amorphous Er₀.₅Mg₀.₅O₀.₉₁N₀.₂₃ on monolayer WSe₂", "family": "amorphous insulators on monolayer channels", "design": {"channel": "WSe2", "host": "Er", "guest": "Mg", "share": 0.5, "nitrogen": 0.2}, "what": "one periodic stack of amorphous Er₀.₅Mg₀.₅O₀.₉₁N₀.₂₃ and monolayer WSe₂, with two interfaces", "formula": "Er31Mg31W12H8N15O59Se24", "method": "A stack is periodic, with one perfect trigonal prismatic sheet of 12 formula units between the two faces of a film of the insulator. The film was melted and quenched alone by the learned potential PET-MAD, with every mass set to 25 u, and four hydrogens on each face, which extra anions balance (two H₂O in an oxide). Restraints kept it within 21 Å, the anions apart, and each hydrogen on an anion near its face. That potential, with D3's dispersion, laid the sheet on the film and set the stack's height. Then r²SCAN+rVV10 relaxed its atoms for up to about eight steps at Γ, and r²SCAN at one other k-point lined up the sheet and the film's middle by the potentials at their atoms. The insulator's edges are medians over 6 cells of the glass alone, which PET-MAD quenched and r²SCAN relaxed. They are from PBE0 with 1/ε∞ of exact exchange, in one snapshot of PET-MAD's zero-point and 300 K vibrations. The sheet is cut from the 2H crystal, as r²SCAN+rVV10 relaxes that. Its edges are the free sheet's in HSE06, each moved as spin–orbit coupling moves r²SCAN's. The code is our DFT code, but for the crystal, the spin–orbit shifts and the glass's ε∞, which are VASP's.", "check_against_measurements": {"summary": "This method failed its check, against 20 barriers for holes by photoemission on MoS₂ and WS₂ of one or more layers. A change of insulator was 1.31 eV off (root mean square), where 0.5 was allowed and predicting no change gives 1.28. The values were 1.0 eV off, and the worst, one each of TiO₂ and ZnO, 2.5 eV. Three changes of channel on silica were 0.95 eV off, against 0.57. Six conduction edges by internal photoemission were from 0.4 eV too low to 1.4 eV too high. These figures are from before hydrogen was tethered to the anions in the melt. The channel's gap, which the barrier for electrons subtracts, is unchecked, as are the density, the permittivity and the bonds.", "properties": {}}, "known_limit": "Where our DFT code holds a lanthanide's 4f shell in the core, it uses pslibrary's PAW files with an added f projector. That projector was set by agreement with VASP, so a repeat in VASP isn't wholly independent.", "caveats": ["The barriers rest on the dipoles of the film's faces, which the potential and the assumed amount of hydrogen set, and the standard errors leave that out. The potential feels no long-range field, and nothing keeps a film unpolarised. So a stack's barriers are for the film's middle, between faces whose own can differ by 2 eV. An insulator that is grown on a sheet may meet it quite differently, and its screening of the sheet's gap isn't included.", "A stack has a gap if r²SCAN gives it over 0.3 eV at its one k-point. The others are averaged in, and the mean is unsound if they are the majority.", "The learned potential treated Er as Y. DFT has Er with its 4f shell in the core, so the edges leave out any 4f levels.", "By our own rule, a cell is partly crystallised if its cations' strongest Bragg peak is over half a perfect crystal's. Glassy ones have 0.15 to 0.4 of it, and some lie between.", "The hybrid's gaps of these glasses can miss those of real films by about 2 eV either way. Silica's is 9.9 eV against a measured 8.9 (Afanas'ev and Stesmans, 2000).", "The quick quench leaves defects in some films, such as molecules of water, or silicon with under four anions."], "this_stack": {"electron_barrier_ev": 1.982, "hole_barrier_ev": 0.12, "r2scan_gap_at_one_k_point_ev": 0.855}, "mean_of_all_stacks": {"electron_barrier_ev": 2.204, "hole_barrier_ev": -0.1, "percent_with_a_gap": 87.5}, "partly_crystallised": false, "strongest_bragg_peak_of_the_cations": 0.277, "closest_pair_across_without_hydrogen": {"atoms": "Se–N", "angstrom": 3.1}, "hydrogens_on_no_anion": 0, "oxygens_with_two_or_more_hydrogens": 0, "quench_ps": 13.8, "structure_from_learned_potential": {"lattice_angstrom": [[11.424, 0.0, 0.0], [-5.712, 9.894, 0.0], [0.0, 0.0, 25.814]], "sites_fractional": [["W", 0.1683, 0.6636, 0.0572], ["Se", 0.8354, 0.3305, 0.9918], ["Se", 0.8345, 0.3302, 0.1204], ["W", 0.3336, 0.9955, 0.0556], ["Se", 0.003, 0.6648, 0.9924], ["Se", 0.0008, 0.6631, 0.1213], ["W", 0.1691, 0.1621, 0.0558], ["Se", 0.8355, 0.8306, 0.9926], ["Se", 0.8373, 0.8323, 0.1226], ["W", 0.334, 0.4955, 0.0576], ["Se", 0.0026, 0.1634, 0.9926], ["Se", 0.0035, 0.1655, 0.1205], ["W", 0.5025, 0.8337, 0.0586], ["Se", 0.1703, 0.4982, 0.9923], ["Se", 0.1677, 0.4957, 0.1217], ["W", 0.5015, 0.3296, 0.055], ["Se", 0.1673, 0.995, 0.9909], ["Se", 0.1694, 0.9973, 0.121], ["W", 0.6723, 0.6658, 0.0581], ["Se", 0.3347, 0.3315, 0.9914], ["Se", 0.3349, 0.3264, 0.1197], ["W", 0.8353, 0.9967, 0.0573], ["Se", 0.504, 0.6663, 0.9973], ["Se", 0.5027, 0.665, 0.1215], ["W", 0.6682, 0.1631, 0.0559], ["Se", 0.3361, 0.8284, 0.9926], ["Se", 0.3335, 0.8314, 0.1221], ["W", 0.8358, 0.4977, 0.0562], ["Se", 0.5012, 0.1623, 0.9908], ["Se", 0.4999, 0.162, 0.1188], ["W", 0.0021, 0.8307, 0.057], ["Se", 0.67, 0.5, 0.9918], ["Se", 0.6673, 0.4948, 0.1205], ["W", 0.0024, 0.3315, 0.0563], ["Se", 0.6682, 0.9953, 0.9929], ["Se", 0.6706, 0.0002, 0.1223], ["O", 0.4305, 0.9736, 0.4787], ["Er", 0.4884, 0.7917, 0.7445], ["Er", 0.0083, 0.7757, 0.3338], ["O", 0.1968, 0.7645, 0.6863], ["O", 0.2739, 0.4284, 0.325], ["Er", 0.8855, 0.4442, 0.6498], ["Er", 0.5776, 0.6988, 0.413], ["O", 0.0618, 0.9864, 0.8503], ["Er", 0.4968, 0.1448, 0.3154], ["O", 0.448, 0.6336, 0.549], ["O", 0.2897, 0.3305, 0.8316], ["O", 0.0341, 0.0852, 0.6343], ["O", 0.8635, 0.1134, 0.4623], ["O", 0.9821, 0.3544, 0.2717], ["O", 0.8543, 0.2359, 0.6677], ["Mg", 0.7694, 0.537, 0.5673], ["Mg", 0.7483, 0.4168, 0.2859], ["N", 0.3952, 0.3421, 0.6397], ["Mg", 0.6524, 0.6905, 0.5397], ["Mg", 0.7877, 0.5493, 0.8682], ["Mg", 0.0972, 0.6371, 0.8293], ["Mg", 0.4278, 0.2932, 0.8062], ["O", 0.2371, 0.0671, 0.7286], ["Er", 0.2356, 0.1603, 0.5983], ["O", 0.6427, 0.7328, 0.7628], ["O", 0.3853, 0.1839, 0.5311], ["Er", 0.0736, 0.1796, 0.8486], ["O", 0.8013, 0.0505, 0.3311], ["O", 0.9293, 0.5125, 0.8653], ["Mg", 0.0357, 0.0398, 0.7122], ["O", 0.2519, 0.6304, 0.2561], ["O", 0.8503, 0.7771, 0.2819], ["N", 0.9339, 0.0773, 0.7772], ["N", 0.0001, 0.3296, 0.3868], ["N", 0.6154, 0.2945, 0.2303], ["Mg", 0.4038, 0.5951, 0.2853], ["Mg", 0.4769, 0.3648, 0.253], ["Er", 0.3468, 0.8782, 0.4036], ["Er", 0.2099, 0.4981, 0.3993], ["Er", 0.917, 0.8408, 0.6159], ["O", 0.8584, 0.1453, 0.8817], ["O", 0.7041, 0.2716, 0.3406], ["N", 0.1972, 0.6754, 0.361], ["Mg", 0.8922, 0.3328, 0.8586], ["N", 0.4533, 0.6183, 0.8846], ["Mg", 0.6069, 0.9142, 0.3372], ["Mg", 0.1958, 0.577, 0.6996], ["Er", 0.9594, 0.2864, 0.7464], ["Mg", 0.0549, 0.5226, 0.3115], ["O", 0.598, 0.0216, 0.5705], ["N", 0.7014, 0.3416, 0.6025], ["O", 0.3842, 0.088, 0.389], ["Mg", 0.7603, 0.0568, 0.8144], ["Mg", 0.1808, 0.0535, 0.2775], ["Mg", 0.4241, 0.2414, 0.6992], ["O", 0.4175, 0.1064, 0.6351], ["O", 0.2098, 0.2096, 0.4239], ["Er", 0.5144, 0.7988, 0.6138], ["O", 0.8751, 0.5442, 0.4527], ["Mg", 0.8601, 0.2478, 0.3294], ["O", 0.054, 0.3573, 0.8255], ["O", 0.9021, 0.5538, 0.3232], ["Mg", 0.5197, 0.3093, 0.5894], ["O", 0.0482, 0.0069, 0.3413], ["Er", 0.7153, 0.4461, 0.3933], ["Mg", 0.7117, 0.3794, 0.7668], ["Er", 0.878, 0.849, 0.7977], ["N", 0.5581, 0.9392, 0.8116], ["Mg", 0.1364, 0.727, 0.613], ["O", 0.1661, 0.9252, 0.6021], ["Er", 0.9172, 0.3411, 0.4673], ["O", 0.0233, 0.7558, 0.7964], ["O", 0.3482, 0.2058, 0.2944], ["Mg", 0.7207, 0.2229, 0.5518], ["O", 0.9142, 0.295, 0.5507], ["O", 0.5191, 0.3445, 0.4338], ["Er", 0.6518, 0.9909, 0.48], ["O", 0.5618, 0.211, 0.7324], ["Er", 0.1596, 0.3396, 0.2513], ["Mg", 0.4938, 0.1694, 0.4601], ["O", 0.3063, 0.7686, 0.5784], ["Er", 0.8873, 0.7506, 0.4596], ["O", 0.1037, 0.5033, 0.6221], ["Er", 0.9905, 0.1374, 0.3996], ["Mg", 0.5642, 0.1119, 0.7944], ["O", 0.4195, 0.1274, 0.8353], ["Er", 0.3849, 0.3391, 0.3655], ["O", 0.5442, 0.8737, 0.4094], ["O", 0.406, 0.625, 0.673], ["O", 0.6967, 0.808, 0.4789], ["O", 0.775, 0.5154, 0.7119], ["O", 0.7678, 0.2431, 0.7974], ["O", 0.9388, 0.6472, 0.6212], ["O", 0.9997, 0.4966, 0.727], ["N", 0.3874, 0.4676, 0.228], ["O", 0.5704, 0.4801, 0.5449], ["O", 0.6834, 0.2145, 0.4765], ["O", 0.4581, 0.9387, 0.3153], ["Mg", 0.281, 0.7952, 0.2924], ["O", 0.1722, 0.3878, 0.7216], ["O", 0.4016, 0.506, 0.4279], ["O", 0.844, 0.7211, 0.5397], ["O", 0.2281, 0.81, 0.8664], ["Er", 0.991, 0.6895, 0.7192], ["N", 0.9043, 0.8258, 0.7049], ["Mg", 0.6873, 0.6459, 0.3151], ["O", 0.5677, 0.726, 0.3237], ["O", 0.753, 0.671, 0.391], ["Er", 0.3826, 0.3658, 0.4926], ["Mg", 0.1886, 0.0333, 0.4025], ["Er", 0.8958, 0.977, 0.2776], ["Er", 0.5587, 0.5713, 0.8195], ["Mg", 0.3473, 0.4346, 0.6968], ["N", 0.2974, 0.6557, 0.7907], ["O", 0.0786, 0.1248, 0.2421], ["N", 0.0934, 0.8356, 0.4218], ["Er", 0.0237, 0.2729, 0.6102], ["Mg", 0.4705, 0.5226, 0.6025], ["Er", 0.2034, 0.9457, 0.8177], ["Er", 0.2298, 0.5553, 0.5468], ["Er", 0.6781, 0.6383, 0.6958], ["Er", 0.6213, 0.1373, 0.6606], ["O", 0.7543, 0.6941, 0.8541], ["Mg", 0.2653, 0.9567, 0.6752], ["O", 0.4724, 0.4236, 0.7465], ["N", 0.1321, 0.5346, 0.4734], ["Er", 0.3744, 0.978, 0.5579], ["Er", 0.3996, 0.7862, 0.8616], ["O", 0.2141, 0.3312, 0.5556], ["N", 0.6718, 0.7244, 0.619], ["N", 0.5901, 0.4424, 0.3205], ["O", 0.1797, 0.8853, 0.2829], ["Mg", 0.235, 0.4558, 0.7978], ["O", 0.625, 0.4167, 0.8283], ["O", 0.5384, 0.9296, 0.6796], ["Mg", 0.0704, 0.6448, 0.4323], ["H", 0.4186, 0.5081, 0.1923], ["H", 0.6434, 0.3531, 0.1976], ["H", 0.25, 0.6296, 0.2186], ["H", 0.6126, 0.2107, 0.2151], ["H", 0.4417, 0.1405, 0.8717], ["H", 0.3782, 0.5311, 0.9003], ["H", 0.8172, 0.1002, 0.9137], ["H", 0.5307, 0.6522, 0.9105]]}, "structure_after_r2scan": {"lattice_angstrom": [[11.424, 0.0, 0.0], [-5.712, 9.894, 0.0], [0.0, 0.0, 25.814]], "sites_fractional": [["W", 0.2284, 0.6665, 0.0514], ["Se", 0.896, 0.3336, 0.9866], ["Se", 0.8958, 0.3332, 0.1166], ["W", 0.395, 0.9984, 0.0507], ["Se", 0.0626, 0.6666, 0.9861], ["Se", 0.0624, 0.6663, 0.1165], ["W", 0.2303, 0.1668, 0.0509], ["Se", 0.8958, 0.8328, 0.9871], ["Se", 0.8991, 0.8347, 0.1179], ["W", 0.3957, 0.4986, 0.0527], ["Se", 0.0617, 0.1655, 0.9867], ["Se", 0.0648, 0.1677, 0.1163], ["W", 0.5612, 0.8325, 0.0537], ["Se", 0.2292, 0.499, 0.9874], ["Se", 0.2272, 0.4995, 0.1163], ["W", 0.5617, 0.3325, 0.051], ["Se", 0.2285, 0.9989, 0.9859], ["Se", 0.2301, 0.0003, 0.1159], ["W", 0.7325, 0.6685, 0.0536], ["Se", 0.3962, 0.3346, 0.9862], ["Se", 0.396, 0.3309, 0.1164], ["W", 0.8972, 0.999, 0.0525], ["Se", 0.5663, 0.6682, 0.9909], ["Se", 0.5628, 0.6658, 0.1182], ["W", 0.7301, 0.167, 0.0516], ["Se", 0.3968, 0.8313, 0.9867], ["Se", 0.3933, 0.833, 0.1168], ["W", 0.8972, 0.4999, 0.0514], ["Se", 0.5629, 0.166, 0.9862], ["Se", 0.5614, 0.1647, 0.115], ["W", 0.0627, 0.833, 0.0516], ["Se", 0.7301, 0.5023, 0.9873], ["Se", 0.7298, 0.4981, 0.1162], ["W", 0.0615, 0.3326, 0.0516], ["Se", 0.7276, 0.9961, 0.9892], ["Se", 0.7305, 0.001, 0.1173], ["O", 0.4195, 0.9831, 0.4801], ["Er", 0.5005, 0.792, 0.7328], ["Er", 0.0001, 0.7715, 0.3421], ["O", 0.1934, 0.7686, 0.6884], ["O", 0.2653, 0.4404, 0.3314], ["Er", 0.8676, 0.451, 0.6488], ["Er", 0.5617, 0.7016, 0.4174], ["O", 0.0467, 0.9783, 0.8462], ["Er", 0.4689, 0.1471, 0.3236], ["O", 0.4307, 0.6204, 0.5452], ["O", 0.2552, 0.3063, 0.8373], ["O", 0.032, 0.0932, 0.6343], ["O", 0.8453, 0.1101, 0.4579], ["O", 0.9656, 0.3638, 0.2768], ["O", 0.841, 0.2474, 0.6694], ["Mg", 0.7646, 0.525, 0.5442], ["Mg", 0.7213, 0.4178, 0.2922], ["N", 0.3923, 0.351, 0.6408], ["Mg", 0.6485, 0.6973, 0.543], ["Mg", 0.7575, 0.5472, 0.866], ["Mg", 0.0456, 0.6174, 0.826], ["Mg", 0.4027, 0.2846, 0.8137], ["O", 0.2251, 0.0568, 0.7312], ["Er", 0.2326, 0.1755, 0.5982], ["O", 0.6434, 0.7275, 0.7543], ["O", 0.3752, 0.1956, 0.5327], ["Er", 0.0442, 0.1637, 0.8467], ["O", 0.7814, 0.0491, 0.335], ["O", 0.893, 0.4992, 0.8683], ["Mg", 0.0259, 0.0448, 0.7115], ["O", 0.3106, 0.6879, 0.2541], ["O", 0.8431, 0.768, 0.2882], ["N", 0.9181, 0.0766, 0.775], ["N", 0.986, 0.3397, 0.3861], ["N", 0.588, 0.2962, 0.2342], ["Mg", 0.4, 0.5972, 0.2878], ["Mg", 0.4487, 0.3633, 0.2603], ["Er", 0.3292, 0.8844, 0.4077], ["Er", 0.1959, 0.5081, 0.405], ["Er", 0.9301, 0.8513, 0.6135], ["O", 0.8397, 0.1384, 0.8797], ["O", 0.678, 0.2686, 0.344], ["N", 0.1718, 0.6767, 0.366], ["Mg", 0.8707, 0.3247, 0.8574], ["N", 0.4308, 0.6019, 0.8828], ["Mg", 0.5854, 0.915, 0.342], ["Mg", 0.1918, 0.5792, 0.7012], ["Er", 0.9439, 0.2914, 0.7461], ["Mg", 0.0119, 0.5012, 0.3316], ["O", 0.5809, 0.0196, 0.5675], ["N", 0.7, 0.349, 0.5972], ["O", 0.3634, 0.0945, 0.3956], ["Mg", 0.7436, 0.0525, 0.8102], ["Mg", 0.1562, 0.0525, 0.2869], ["Mg", 0.4088, 0.2443, 0.7022], ["O", 0.4114, 0.1124, 0.6333], ["O", 0.1859, 0.2142, 0.4239], ["Er", 0.5004, 0.8068, 0.6077], ["O", 0.8463, 0.551, 0.4667], ["Mg", 0.8312, 0.2412, 0.3313], ["O", 0.0377, 0.3561, 0.825], ["O", 0.8703, 0.5483, 0.3368], ["Mg", 0.5174, 0.3216, 0.5909], ["O", 0.0193, 0.9962, 0.3496], ["Er", 0.7002, 0.4521, 0.4003], ["Mg", 0.6896, 0.3755, 0.7664], ["Er", 0.8612, 0.843, 0.7936], ["N", 0.5424, 0.9276, 0.8026], ["Mg", 0.132, 0.724, 0.6146], ["O", 0.1599, 0.9308, 0.6025], ["Er", 0.9045, 0.3284, 0.4705], ["O", 0.9935, 0.7474, 0.7952], ["O", 0.3207, 0.209, 0.3028], ["Mg", 0.7103, 0.2178, 0.5517], ["O", 0.8974, 0.2645, 0.5507], ["O", 0.5049, 0.3561, 0.4392], ["Er", 0.6358, 0.9937, 0.4799], ["O", 0.5509, 0.2094, 0.7286], ["Er", 0.1365, 0.3354, 0.2657], ["Mg", 0.4794, 0.1796, 0.4644], ["O", 0.2958, 0.7712, 0.5751], ["Er", 0.8699, 0.7662, 0.4628], ["O", 0.0825, 0.5058, 0.6216], ["Er", 0.9781, 0.1457, 0.3982], ["Mg", 0.5436, 0.1011, 0.7888], ["O", 0.3983, 0.111, 0.8323], ["Er", 0.368, 0.346, 0.3742], ["O", 0.5206, 0.8681, 0.4141], ["O", 0.3816, 0.6218, 0.6634], ["O", 0.686, 0.8137, 0.4811], ["O", 0.7695, 0.5136, 0.7116], ["O", 0.7489, 0.2381, 0.7962], ["O", 0.9406, 0.6618, 0.6275], ["O", 0.0039, 0.5112, 0.7365], ["N", 0.3486, 0.4509, 0.2295], ["O", 0.5699, 0.49, 0.5449], ["O", 0.6754, 0.2214, 0.4764], ["O", 0.4373, 0.9465, 0.3261], ["Mg", 0.2662, 0.7955, 0.298], ["O", 0.1473, 0.3719, 0.7158], ["O", 0.3849, 0.5122, 0.4316], ["O", 0.8407, 0.73, 0.5424], ["O", 0.2102, 0.7811, 0.8497], ["Er", 0.9873, 0.6921, 0.7171], ["N", 0.9036, 0.8314, 0.7026], ["Mg", 0.6781, 0.6463, 0.3227], ["O", 0.564, 0.7334, 0.3282], ["O", 0.7331, 0.6685, 0.3984], ["Er", 0.383, 0.3929, 0.5], ["Mg", 0.1694, 0.037, 0.4106], ["Er", 0.8721, 0.9617, 0.2888], ["Er", 0.5338, 0.5721, 0.8102], ["Mg", 0.3349, 0.4402, 0.697], ["N", 0.336, 0.6291, 0.7786], ["O", 0.0465, 0.1202, 0.2536], ["N", 0.0767, 0.8382, 0.4292], ["Er", 0.0115, 0.2752, 0.6142], ["Mg", 0.4627, 0.5374, 0.6077], ["Er", 0.1827, 0.9351, 0.8112], ["Er", 0.2163, 0.5523, 0.5509], ["Er", 0.6985, 0.6561, 0.6882], ["Er", 0.6099, 0.1408, 0.6586], ["O", 0.7285, 0.6937, 0.8494], ["Mg", 0.2617, 0.9607, 0.6743], ["O", 0.4313, 0.3996, 0.7513], ["N", 0.1097, 0.5275, 0.4792], ["Er", 0.3613, 0.9837, 0.5585], ["Er", 0.3819, 0.7585, 0.8457], ["O", 0.2018, 0.3371, 0.5604], ["N", 0.6573, 0.7403, 0.6196], ["N", 0.5674, 0.4441, 0.3263], ["O", 0.1666, 0.8904, 0.2914], ["Mg", 0.218, 0.4303, 0.7945], ["O", 0.5994, 0.4146, 0.8272], ["O", 0.5219, 0.9327, 0.6731], ["Mg", 0.0488, 0.6479, 0.4466], ["H", 0.3707, 0.4888, 0.1929], ["H", 0.6048, 0.3459, 0.1997], ["H", 0.3056, 0.6759, 0.2173], ["H", 0.589, 0.2117, 0.2223], ["H", 0.4206, 0.1101, 0.8683], ["H", 0.3545, 0.5073, 0.8919], ["H", 0.7901, 0.0868, 0.9095], ["H", 0.5057, 0.6247, 0.9087]]}, "definitions": "The barrier for holes is the channel's valence edge less the insulator's, and that for electrons is the insulator's conduction edge less the channel's. By our own rule, the glass's valence edge passes over one filled level for every 20 anions, which in oxides usually puts it 0.2 to 0.7 eV under the highest, and with nitrogen can put it further. Its conduction edge passes over up to as many empty levels that are spread over fewer than ten atoms.", "run_times": ["r²SCAN and HSE06 on the channel in our DFT code, 2 runs (3 to 12 atoms): 24 to 45 s each on 16 vCPUs (AMD EPYC, Intel Xeon).", "melt, quench and vibrations of the glass with PET-MAD, 6 runs (111 atoms): 1,550 to 1,617 s each on 4 vCPUs (AMD EPYC).", "r²SCAN relaxation of the glass in our DFT code, 6 runs (111 atoms): 179 to 303 s each on 16 vCPUs (AMD EPYC, Intel Xeon).", "levels of the glass in our DFT code, once with HSE06 and twice with dielectric-dependent PBE0, 6 runs (111 atoms): 250 to 359 s each on 16 vCPUs (AMD EPYC).", "melt and quench of the film with PET-MAD, 16 runs (144 atoms): 1,059 to 2,500 s each on 4 vCPUs (AMD EPYC, Intel Xeon).", "relaxation of the sheet on the film with PET-MAD and D3, 16 runs (180 atoms): 201 to 595 s each on 4 vCPUs (AMD EPYC, Intel Xeon).", "r²SCAN+rVV10 relaxation of the stack in our DFT code, 16 runs (180 atoms): 109 to 325 s each on 16 vCPUs (AMD EPYC, Intel Xeon)."]}